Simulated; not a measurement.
{"formula": "HfZr3", "space_group": "Imm2", "property": "plasma frequency and Fermi velocity", "method": {"name": "r²SCAN", "program": "The DFT code and BoltzTraP2 26.3.1", "known_error": "In our tests on 28 metals, its plasma frequencies missed the measured ones by 13% in the median and were mostly too high, most of all in the magnets Fe and FeSn, at 1.7 and 2.6 times the measured."}, "notes": ["BoltzTraP2 interpolated the bands from 372 irreducible k-points. The sums over the Fermi surface are at 300 K, without spin–orbit coupling. The plasma frequency is Drude's, unscreened. All electrons are taken to have one mean free path λ, which isn't calculated. Correlations that make electrons heavier are left out."], "values": {"plasma_frequency_eV": 3.96, "rms_fermi_velocity_1e5_m_per_s": 4.48, "resistivity_times_mean_free_path_1e-16_ohm_m2": 15.0, "lowest_plasma_frequency_eV": 3.93, "highest_plasma_frequency_eV": 4.0, "resistivity_times_mean_free_path_along_best_axis_1e-16_ohm_m2": 13.2, "resistivity_times_mean_free_path_along_worst_axis_1e-16_ohm_m2": 16.1}, "structure": {"cell": {"a": 3.233, "b": 10.249, "c": 5.605}, "sites": [["Hf", "2a", 0, 0, 0], ["Zr", "2b", 0, 0.5, 0.0023], ["Zr", "4d", 0, 0.2513, 0.6684]], "relaxed_in": "r²SCAN", "starting_structure": "a calculated one from the Alexandria database"}, "ground_state": {"method": "r²SCAN", "program": "dft", "energy_above_hull_meV_per_atom": 35, "magnetic_order": "none"}, "notes_on_the_results": {"notes": ["The plasma frequency is 4.00 eV along b, 3.96 along c and 3.93 along a, with a root mean square of 3.96. On their own k-mesh, these sums have 0.69 states per eV and atom at the Fermi level.", "The resistivity times λ is 13.2 × 10⁻¹⁶ Ω m² along b, 16.0 along a and 16.1 along c, with a harmonic mean of 15.0."]}, "run_times": {"this_property": ["r²SCAN single point with band energies, 3 runs (4 atoms, 480 k-points): from 22 s (bands at 130 k-points) to 39 s (bands at 320 k-points) on 4 vCPUs (Intel Xeon), summing to 91 s.", "BoltzTraP2, band interpolation and Boltzmann transport, 2 runs (4 atoms, 6 bands): 5 s (372 irreducible k-points) and 6 s (130 irreducible k-points) on 4 vCPUs (AMD EPYC).", "Together these used 6.8 vCPU-minutes."]}}